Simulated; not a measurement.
{"formula": "CuNO3", "space_group": "R-3c", "property": "relaxed structure and formation energy", "method": {"name": "r²SCAN", "program": "dft", "known_error": "On oxides and halides in our tests, it missed measured formation enthalpies by 0.07 eV per atom and volumes by 1% on average. Its competing phases and elements may have used one too. Put on one zero, their energies agreed within 0.13 meV per atom in nine of ten, but about one magnetic run in fifty ended in another state."}, "notes": ["A learned potential took the relaxation's first steps, and DFT finished it. No distortion of lower symmetry was looked for, except any that an order of spins or orbitals brings, so the crystal may be unstable against one.", "The hull is built from a list of measured and predicted phases of these elements, in the same method. Most of those were relaxed by a learned potential and then loosely by DFT, which in a few left the potential's cell as it was.", "In our tests the cohesive energies of 22 transition metals missed by 0.4 eV per atom on average, and a compound carries its elements' errors in proportion.", "The formation energy is relative to fcc Cu, N₂ molecules and O₂ molecules.", "Our list of phases has no other structure of this formula, so none was compared.", "r²SCAN binds monovalent Cu in oxides too weakly against divalent Cu and the metal, by about 0.1 eV for each Cu atom in our test against measurement. So it makes Cu₂O unstable against CuO and Cu, though the real one is stable.", "r²SCAN puts Cu's and Ag's filled d levels too high, so such a compound's gap is typically 0.8 to 1.5 eV too narrow, and can close."], "caution": "Some of these results are doubtful; see the notes after them.", "structure": {"cell": {"a": 4.684, "c": 15.66}, "sites": [["Cu", "6b", 0, 0, 0], ["N", "6a", 0, 0, 0.25], ["O", "18e", 0.2713, 0, 0.25]], "relaxed_in": "r²SCAN", "before_relaxation": {"source": "a calculated one from the Open Quantum Materials Database", "space_group": "R-3c", "cell": {"a": 4.733, "c": 15.153}, "sites": [["Cu", "6b", 0, 0, 0], ["N", "6a", 0, 0, 0.25], ["O", "18e", 0.2698, 0, 0.25]]}}, "values": {"formation_energy_eV_per_atom": -0.289, "energy_above_hull_meV_per_atom": 164, "cohesive_energy_eV_per_atom": 3.73, "band_gap_eV": 0.49, "gap_is_direct": false, "least_direct_gap_eV": 0.58, "density_g_per_cm3": 4.2, "volume_Å3_per_atom": 9.92, "magnetic_order": "none", "dimensions_of_bonding": 3, "is_polar": false, "nearest_neighbours_Å": {"N–O": 1.27, "Cu–O": 2.16}, "neighbours": {"Cu": "6 O at 2.16 Å [CuO₆ octahedron]", "N": "3 O at 1.27 Å", "O": "1 N at 1.27 Å and 2 Cu at 2.16 Å"}, "shortest_distances_of_other_pairs_Å": {"Cu–Cu": 3.76}, "lowest_mixture_of_other_formulas": [{"formula": "Cu(NO3)2", "space_group": "Pmn2_1", "share_of_atoms": 0.72, "formation_energy_eV_per_atom": -0.371, "structure_is_from": "the Materials Project"}, {"formula": "CuO", "space_group": "C2/c", "share_of_atoms": 0.24, "formation_energy_eV_per_atom": -0.771, "structure_is_from": "the Materials Project"}, {"formula": "N2", "space_group": "Pa-3", "share_of_atoms": 0.04, "formation_energy_eV_per_atom": -0.016, "structure_is_from": "the Materials Project"}], "energy_above_that_mixture_meV_per_atom": 164}, "notes_on_the_results": {"notes": ["With a gap as narrow as this crystal's, r²SCAN can put the wrong valley lowest, as it does in Ge.", "Through its 6 O, Cu shares corners with 6 Cu (Cu–O–Cu 121°) and 6 N. Through its 3 O, N shares corners with 6 Cu.", "The relaxed crystal is itself among the listed phases, one built by analogy with a form of AgNO₃.", "No lower state came from starting with parallel or opposed spins.", "The band gap is indirect, from Γ to a point near k = (0, 0, 1.36). The least direct gap lies at Γ. Here k is in the reciprocal axes of the conventional cell."]}, "run_times": {"relaxation_and_ground_state": ["The learned potential PET-MAD, first guess at the structure, which DFT may not use (10 atoms): 15 s on 4 vCPUs (AMD EPYC).", "r²SCAN single point, 5 runs (10 atoms): from 6 s (128 k-points, light settings) to 9 s (8×8×8 k-mesh) on 4 vCPUs, summing to 38 s.", "r²SCAN relaxation (10 atoms, 196 k-points, 6 steps): 8 s on 4 vCPUs (Intel Xeon).", "r²SCAN single point with band energies, 2 runs (10 atoms, 245 k-points): 7 s (bands at 13 k-points) and 11 s (bands at 155 k-points) on 4 vCPUs (AMD EPYC).", "Together these used 5.3 vCPU-minutes."]}}